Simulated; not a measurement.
{"formula": "MnO(PO4)", "space_group": "C2/c", "property": "magnetic ground state among collinear orders", "method": {"name": "r²SCAN+U (U = 1.7 eV on Mn)", "program": "dft", "known_error": "On oxides and halides with a U in our tests, it told rightly whether a magnet has a net moment or is an antiferromagnet in 158 of 184, missed measured ordered moments by 0.3 μB on average, and gave an order to 10 of 11 that really have none. Its competing phases and elements may have used any of our builds. Put on one zero, their energies agreed within 0.13 meV per atom in nine of ten, but about one magnetic run in fifty ended in another state."}, "notes": ["The moments are spins alone, and a site's is that within a sphere whose radius is about 0.4 of its atom's shortest bond.", "A label such as O1 counts that element's sites, in the structure's order.", "In our tests on oxides, the gap in r²SCAN with a U missed measured ones by 0.5 eV on average, and was about as often too wide as too narrow."], "caution": "Some of these results are doubtful; see the notes after them.", "values": {"magnetic_order": "antiferromagnetic", "kind_of_order_is_decided_in_this_method": true, "net_moment_μB_per_formula_unit": 0.0, "site_moments_μB": {"Mn": [2.56, -2.56], "O1": [0.81, -0.81]}, "list_of_orders": [{"order": "the ground state's order (spins opposed in none of the Mn–Mn pairs at 3.58 Å, half at 4.98 Å and all at 6.11 Å)", "energy_meV_per_magnetic_atom": -2.3}, {"order": "parallel spins on Mn with O1 opposed", "energy_meV_per_magnetic_atom": 0}, {"order": "spins opposed in none of the Mn–Mn pairs at 3.58 Å, half at 4.98 Å and none at 6.11 Å", "energy_meV_per_magnetic_atom": 1.9}, {"order": "spins opposed in none of the Mn–Mn pairs at 3.58 Å, all at 4.98 Å and none at 6.11 Å", "energy_meV_per_magnetic_atom": 3.0}, {"order": "spins opposed in all of the Mn–Mn pairs at 3.58 Å, all at 4.98 Å and all at 6.11 Å", "energy_meV_per_magnetic_atom": 75}]}, "structure": {"cell": {"a": 7.088, "b": 7.048, "c": 7.063, "beta": 119.26}, "sites": [["Mn", "4c", 0.25, 0.25, 0], ["P", "4e", 0, 0.1249, 0.25], ["O", "4e", 0, 0.6621, 0.25], ["O", "8f", 0.1052, 0.2627, 0.1598], ["O", "8f", 0.1717, 0.0041, 0.4333]], "relaxed_in": "r²SCAN+U (U = 1.7 eV on Mn)", "starting_structure": "a calculated one from the Open Quantum Materials Database"}, "ground_state": {"method": "r²SCAN+U", "program": "dft", "energy_above_hull_meV_per_atom": 165}, "notes_on_the_results": {"notes": ["By their coarse meshes of k-points, the list's energies can be several meV off.", "Spins are parallel out to 3.58 Å, and opposed in half of the Mn–Mn pairs at 4.99 Å and in all at 6.10 Å. The spins form alternating (1 1 −1) layers, 4.6 Å apart. The pairs that O bridges at over 140° are Mn–O–Mn at 3.58 Å (142°), all parallel.", "This is the lowest state found from 18 collinear starts. The list's distances and energies, per Mn, are from rougher runs with fewer k-points, on the structure relaxed from parallel spins. With the two compared states relaxed and with the full k-points, this state lies 2.7 meV per Mn below the state whose large Mn spins are parallel. The list leaves out further states, from +27 up.", "By our own fit to the orders' energies, the couplings compete. So a non-collinear order, which this search leaves out, may be lower.", "In its magnetic order, a distortion shifts atoms by up to 0.01 Å, which is averaged out in the structure that is given."]}}